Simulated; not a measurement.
{"film": "amorphous In–Ga–Zn oxide (In:Ga:Zn = 2:1:1)", "defect": "one H in an oxygen vacancy", "series": "Single H atoms in oxygen vacancies in amorphous In–Ga–Zn oxide (In:Ga:Zn = 2:1:1), from site to site", "method": "Plane-wave PAW DFT in our DFT code, at the one k-point (¼, ¼, ¼) and at the film's own fixed lattice. r²SCAN found the structures, with the middle of a smooth cutoff at 330 eV in the searches and then at 540 eV. HSE06, DD-PBE0 and HISS are single points at those structures, at 510 eV. DD-PBE0 has 1/ε∞ = 0.267 of exact exchange, by the film's calculated ε∞, and HISS is a double range-separated hybrid. An even number of electrons was relaxed without spin, and then tested for a lower magnetic state in r²SCAN, but in the hybrids only at saddles with a narrow gap. \"HSE06, relaxed\" is no single point, but has each structure converged again in HSE06. At each charge DFT relaxed starting structures about the site, and for a full shell that stayed there a learned potential proposed more. The lowest form at the site was taken, which needn't be the lowest in the cell. Where hops were searched, it then settled, step by step, into any lower minimum that it reaches with its electrons kept, either over less than 0.2 eV or, if that minimum is no hop away, by a way no higher than its lowest hop. Values are for the settled form unless they say otherwise. Only forms with the H on metal were searched, and a hydroxyl beside trapped electrons may lie lower. Further electrons count as the defect's if a metal within 4.2 Å of the H has a good share of them, so their trap may be a new bond beside it. Some starts at −1 moved metals or an O by 1 to 3 Å to make room for one, and how fast such a form arises is unknown. The learned potential followed up only the first round of those starts, and only where that gave a new or lower form. A formation energy has the Fermi level at the conduction edge, counts O from ½O₂ and H from ½H₂ at rest, and has Kumagai and Oba's correction for a charge's images. A level (q/q′) is the Fermi level at which those charges tie. Levels are counted from the same method's conduction edge in the perfect cell, with its atoms at rest, so a negative one is in the gap and a positive one in the band. That edge is at Γ, from a 2×2×2 mesh. Electrons that spread over more than a quarter of the atoms are the band's, and give no value. Atoms' shares and charges, lengths and harmonic wavenumbers are r²SCAN's. A free energy adds the ideal gas and three modes for each atom that comes or goes, and no other change in the film's vibrations or edges. To see whether the glass itself had relaxed, each full shell's form was undone, with any missing O put back in the best of up to 25 holes. A form one hop away wasn't, and may include such a gain. It's the end of one of the lowest few hops, and others may end lower. In, Ga and Zn count as bonded to O within 2.65, 2.35 and 2.5 Å, and to H within 2.45, 2.2 and 2.25. A bond to O is broken or made if it passes that by 0.15 Å on both sides. Coordinates are in Å from the O, the vacant site, the H or the middle of two H.", "film's_making": "The film is modelled by 8 cubic, periodic and stoichiometric cells of 171 atoms, with no surface and no hydrogen of their own. A learned potential cooled each from a melt, at 10 K/ps from 1,900 to 700 K, at no pressure. r²SCAN relaxed the cells to zero pressure, though a cube keeps a shear stress of about 1 GPa, and aged them: it put a vacancy (neutral, and +2) or a proton at each O, or a hydride beside each metal atom, relaxed, undid that and relaxed again, and kept any form that was over 0.04 eV lower with no O–O or metal–metal bond. A wider search can still find lower ones. A sputtered or ALD film isn't made so, and its structure may differ.", "known_errors": "At 34 sites r²SCAN's search was repeated with twice the effort and another seed. Of their 60 forms, 49 kept their energy within 0.05 eV. Seven came out lower, by up to 0.4 eV (about 30% of r²SCAN's gap), and four higher, by up to 0.75. Forms in five compositions were relaxed again in cells eight times as large, in r²SCAN at the lower cutoff and with no new search. Some bare vacancies then gave their electrons to the band, and fell by 0.4 to 1.5 eV (30% of r²SCAN's gap or more), so the small cell can hold forms that a film wouldn't. They were all three neutral ones whose filled level lay within 0.3 eV of the conduction edge, three of 13 from there to 0.7, and seven of nine at +1 within 0.6, but none of 13 deeper forms. With electrons kept at the defect, 39 levels moved by 0.05 eV (root mean square; 4% of that gap), and 81 formation energies by 0.06, but 20 others, in which more than five atoms move over 0.5 Å, by 0.18 (15%). At the same structures, 16 r²SCAN levels differed in VASP by 0.04 eV, and 40 formation energies by 0.07 (root mean squares; 3 and 5% of the gap). From each method's conduction edge, 29 levels lay on average 0.57 eV higher in r²SCAN than in the RPA with G₀W₀'s edge, and 0.40 higher in HSE06 (19 and 14% of G₀W₀'s gap). DD-PBE0's and HISS's differed from the RPA's by 2 and 5% of it (root mean squares), though their gaps are 17% wider. Those tests were made before starts that rearrange the film were added at −1. With about twice the starts, that form's energy then stayed within 0.05 eV at 11 of 16 sites, fell at two, by up to 0.7 eV (about half of r²SCAN's gap), and rose at three, by up to 0.5. In cells eight times as large, 20 forms with two electrons trapped beside one H were relaxed again too. Five of the nine whose filled level lay over r²SCAN's conduction edge or within 0.3 eV of it gave them to the band, but none of 11 deeper ones. With their electrons kept, their levels moved by 0.05 eV (root mean square; 3% of r²SCAN's gap). ", "lab_check": "We found no measured thermodynamic level or formation energy of this defect in an amorphous film, so those and their trends with composition are unchecked. In crystalline ZnO, r²SCAN makes H on an O site a shallow donor, as is observed. Five of hydrogen's harmonic wavenumbers in crystalline ZnO and In₂O₃ were 5.3% from measured ones in r²SCAN (root mean square, with the stretches' anharmonicity taken out), which just misses our bar of 5%. This defect's two were 8% low and 5% high. HSE06's gap of amorphous InGaZnO₄ is 21% under measured ones, and DD-PBE0's and HISS's are 8 to 9% over.", "cell": {"atoms": "In36 Ga18 Zn18 O99", "side_Å": 13.0, "film's_density_g/cm³": 6.1}, "site": "cell 4, site 132 (InGaZn2), an O that was chosen at random, apart from its cell's others", "that_O_in_the_perfect_film": {"its_metals_(and_how_many_O_each_has)": "Ga at 1.87 Å (4 O), Zn at 2.00 Å (4 O), In at 2.06 Å (5 O), Zn at 2.09 Å (5 O)", "Bader_charge_e": -1.3, "electron's_potential_energy_over_the_mean_at_O_eV": -0.34, "atoms_within_3.5_Å_xyz": "O 0.00 0.00 0.00; Ga -0.61 -1.77 0.09; Zn -0.63 1.13 1.53; In 1.80 0.24 -0.97; Zn -1.38 0.94 -1.27; O 0.50 -2.11 1.49; O 0.34 1.13 -2.38; O -2.36 1.20 0.46; O -2.11 -0.89 -1.80; O -2.22 -1.73 0.96; O 0.77 2.30 2.22; O -0.42 -3.00 -1.30; O 2.41 2.20 -0.77; O 3.31 -0.58 0.42; O -1.11 0.13 3.23"}, "cell's_gap_eV": {"r²SCAN": 1.24, "HSE06": 2.34, "DD-PBE0": 3.2, "HISS": 3.27, "HSE06, relaxed": 2.38}, "calculated_static_permittivity_in_the_correction": 13.8, "charges": [{"charge": "+1", "starting_structures": "28", "hydrogen_is": "H on metal", "hydrogen": [{"nearest_O_Å": 2.615, "its_metals": "Zn at 1.70 Å (4 O), In at 1.82 Å (5 O)", "Bader_charge_e": -0.43}], "from_the_chosen_site_Å": 0.92, "film's_change": {"furthest_move": "O by 1.69 Å", "move_over_0.5_Å": "4 O", "bonds_broken": "3 In–O", "bonds_made": "3 In–O and 3 Ga–O"}, "atoms_within_3.5_Å_xyz": "H 0.00 0.00 0.00; Zn -1.09 0.76 1.07; In 1.07 -0.34 -1.43; Zn -1.85 0.39 -1.73; O -1.05 -1.49 -1.88; O -0.11 -2.47 0.93; O 0.25 1.95 1.83; O -2.73 0.65 -0.06; O 2.00 1.61 -1.29; Ga -1.30 -2.59 -0.44; O -0.26 0.76 -2.83; O 2.82 -1.11 -0.12; O -1.68 -0.29 2.70; O 1.70 -0.82 2.74; In 1.97 -2.40 1.34; Zn 1.74 1.08 2.77", "H's_wavenumbers_cm⁻¹": [1742, 685, 579], "formation_energy_eV": {"r²SCAN": 2.64, "HSE06": 2.78, "DD-PBE0": 3.18, "HISS": 3.55, "HSE06, relaxed": 2.83}, "of_which_the_images'_correction_in_r²SCAN_eV": 0.06, "to_add_for_a_free_energy_eV": {"for its O, against 0.2 bar of O₂": {"100 °C": -0.41}, "for its H, against 0.05 bar of H₂": {"100 °C": 0.3}, "note": "Those two gases can't be in equilibrium together. In H₂, water sets a far lower potential for O, which wasn't calculated."}}, {"charge": "0", "starting_structures": "8, of which 5 gave electrons to the conduction band", "hydrogen_is": "H on metal", "hydrogen": [{"nearest_O_Å": 2.567, "its_metals": "Zn at 1.74 Å (4 O), In at 1.81 Å (4 O)", "Bader_charge_e": -0.42}], "trapped_electrons": {"of_the_highest_filled_level": "In with 5 O has 17% (and gains 0.37 e), Zn with 4 O has 17% (and gains 0.22 e)", "closest_of_those_metals": "In–Zn at 2.98 Å, against 3.55 in the perfect film"}, "from_the_chosen_site_Å": 0.79, "film's_change": {"furthest_move": "O by 2.08 Å", "move_over_0.5_Å": "8 O and 1 Ga", "bonds_broken": "6 In–O, 1 Ga–O and 1 Zn–O", "bonds_made": "3 In–O, 3 Ga–O and 2 Zn–O"}, "trapped_electrons'_Kohn–Sham_level_eV": {"r²SCAN": -0.13, "HSE06": -0.68, "DD-PBE0": -1.46, "HISS": -1.25, "HSE06, relaxed": -0.73}, "formation_energy_eV": {"r²SCAN": 3.94, "HSE06": 4.01, "DD-PBE0": 4.08, "HISS": 4.65, "HSE06, relaxed": 4.01}}, {"charge": "−1", "starting_structures": "117, of which 67 gave electrons to the conduction band, 6 went to another place or bonding and 3 trapped their charge elsewhere in the film", "hydrogen_is": "H on metal", "hydrogen": [{"nearest_O_Å": 2.467, "its_metals": "Zn at 1.69 Å (4 O), In at 1.91 Å (5 O)", "Bader_charge_e": -0.47}], "trapped_electrons": {"of_the_highest_filled_level": "In with 4 O has 17% (and gains 0.61 e), Ga with 3 O has 16% (and gains 0.58 e)", "closest_of_those_metals": "In–Ga at 2.66 Å, against 3.31 in the perfect film"}, "from_the_chosen_site_Å": 2.92, "film's_change": {"furthest_move": "O by 0.78 Å", "move_over_0.5_Å": "1 O", "bonds_broken": "1 In–O and 1 Zn–O", "bonds_made": "1 In–O and 1 Zn–O"}, "atoms_within_3.5_Å_xyz": "H 0.00 0.00 0.00; Zn 0.35 0.00 -1.66; In 1.28 0.88 1.11; O -0.10 -0.48 2.42; O -0.74 1.70 -1.64; Zn -1.51 -1.43 1.56; O 2.07 -1.14 -1.14; In -1.70 2.06 0.12; O -0.23 2.26 1.64; O -0.54 -1.57 -2.34; O -2.36 0.63 1.51; In 0.77 -2.81 -0.99; O 2.41 1.86 -0.53; Zn -2.21 -1.73 -1.40; O 2.61 -0.65 1.73; O -2.99 -1.64 0.33; O 1.38 0.93 -3.06; Zn 1.03 2.65 -2.02", "H's_wavenumbers_cm⁻¹": [1503, 948, 730], "trapped_electrons'_Kohn–Sham_level_eV": {"r²SCAN": -0.56, "HSE06": -1.22, "DD-PBE0": -2.01, "HISS": -1.83, "HSE06, relaxed": -1.31}, "formation_energy_eV": {"r²SCAN": 4.65, "HSE06": 4.27, "DD-PBE0": 3.93, "HISS": 4.27, "HSE06, relaxed": 4.21}, "of_which_the_images'_correction_in_r²SCAN_eV": 0.1, "to_add_for_a_free_energy_eV": {"for its O, against 0.2 bar of O₂": {"100 °C": -0.41}, "for its H, against 0.05 bar of H₂": {"100 °C": 0.31}, "note": "Those two gases can't be in equilibrium together. In H₂, water sets a far lower potential for O, which wasn't calculated."}}], "level_(+1/−1)_from_the_conduction_edge_eV": {"r²SCAN": 1.0, "HSE06": 0.75, "DD-PBE0": 0.37, "HISS": 0.36, "HSE06, relaxed": 0.69}, "stable_charge_at_the_conduction_edge,_before_any_hop": {"r²SCAN": "+1", "HSE06": "+1", "DD-PBE0": "+1", "HISS": "+1", "HSE06, relaxed": "+1"}, "those_methods_agree_on_it": true, "notes": ["At charge 0, in r²SCAN, the highest filled level lies over the conduction edge or within 0.6 eV of it, so in a larger cell the band may take its electrons.", "At charge 0, the program warns of unconfirmed_state in HSE06 and DD-PBE0.", "At charge −1, a start in which the vacancy or its H went to another place or bonding lay 0.2 eV lower in the search."], "note_on_the_runs": "A run of rough relaxations has up to four, with the time of all and the steps of the longest.", "run_times": ["rough r²SCAN relaxations of a search, in our DFT code, 27 runs (171 atoms): 51 to 733 s each on 8 vCPUs (AMD EPYC, Intel Xeon).", "relaxations with a learned potential, and not DFT, 2 runs (171 atoms): 6 to 8 s each on one shared H100.", "rough r²SCAN relaxations of a search, in our DFT code, 41 runs (171 atoms): 100 to 2,846 s each on 4 vCPUs (AMD EPYC, AMD EPYC 9755, Intel Xeon).", "r²SCAN relaxation and single point, in our DFT code, 4 runs (171 atoms): 184 to 1,063 s each on 8 vCPUs (AMD EPYC, AMD EPYC 9755).", "single points in HSE06, DD-PBE0, HISS, with the search for lower states, in our DFT code, 3 runs (171 atoms): 48 to 195 s each on one H100.", "HSE06 relaxation and single point, in our DFT code, 3 runs (171 atoms): 35 to 64 s each on one H100.", "single points in HSE06, DD-PBE0, HISS, with the search for lower states, in our DFT code, 2 runs (171 atoms): 39 to 52 s each on one H200.", "HSE06 relaxation and single point, in our DFT code, 2 runs (171 atoms): 22 to 27 s each on one H200.", "r²SCAN force constants by finite differences, in our DFT code, 3 runs (171 atoms): 241 to 425 s each on 8 vCPUs (AMD EPYC, AMD EPYC 9755).", "the molecule O₂ in each method, in our DFT code (2 atoms): 291 s on 8 vCPUs (AMD EPYC).", "the molecule H₂ in each method, in our DFT code (2 atoms): 179 s on 8 vCPUs (AMD EPYC).", "r²SCAN relaxation and single point, in our DFT code (171 atoms): 14 s on one H200.", "single points in r²SCAN, HSE06, DD-PBE0, HISS, with the search for lower states, in our DFT code (171 atoms): 123 s on one H200.", "single points in HSE06, with the search for lower states, in our DFT code (171 atoms): 37 s on one H200."]}